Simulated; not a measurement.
{"step": "ZnBr* + H* → Zn* + HBr*", "face": "Mo(110)", "about": "Part of a network of reactions for the thermal atomic layer deposition of Mo on itself. The slab was cut from the crystal at rev-vdW-DF2's lattice (a = 3.149 Å), and is 6.7 Å thick, with its lowest 50% of atoms held. In rev-vdW-DF2's tests of this slab with Cl, CO and an adatom, a finer k-mesh than the energies' moved an energy of adsorption by up to 0.03 eV (1.5%), a wider cell (where the site was the same) by 0.02 eV (0.8%), and more held layers by 0.02 eV (0.9%), where the percentages are of those energies' mean size. ", "method": "Plane-wave PAW DFT in our DFT code. rev-vdW-DF2 made the structures and vibrations, from starts that learned potentials proposed, and r²SCAN+rVV10, optB88-vdW and RPBE are single points on those structures. optB88-vdW is close kin to rev-vdW-DF2, so their agreement shows little, and RPBE has no dispersion, so it binds large fragments too weakly. A star marks what is adsorbed. Each fragment is alone in its cell on a clean face, where a film that grows is crowded and rough. Energies are electronic, with no zero-point energy unless they say so. The slab is Mo64, with its lowest 32 atoms held, in a cell of 1.12 nm² by 25 Å, with a dipole correction. Its k-mesh is 2×2 shifted for structures and 3×3 for energies, which are extrapolated from a Gaussian smearing of 0.2 eV. Each energy had a search for lower electronic states. rev-vdW-DF2's also tested for a magnet, and the other methods have spin only where it found one. Reactants and products are each at their lowest found, and apart, from runs that aren't among those timed here.", "search": "The learned potential PET-MAD began 36 scans and 80 guesses with the bonds half made, and refined the lowest.", "known_errors": ["Against 9 binding energies of H, O and small molecules on Ru, Rh and Ir, derived from measurements, the mean absolute error was 0.33 eV (29% of the mean size) in rev-vdW-DF2, 0.49 (43%) in r²SCAN+rVV10, 0.33 (29%) in optB88-vdW and 0.29 (25%) in RPBE. In rev-vdW-DF2, all of them were too strong. RPBE's error is mostly that of NH₃ and two alkanes, which it binds too weakly or not at all. In rev-vdW-DF2, 7 differences between them of over 0.2 eV (0.61 on average) were 25% off, and 100% had the right sign. So rev-vdW-DF2 missed our pass mark (0.2 eV and 25%, with differences under 50% off and 85% right in sign). Trends between faces are barely tested. No measured case had a halogen, a precursor or a large ligand, or was on Mo or a compound.", "In all 26 whole reactions that were checked against tabulated enthalpies (of metal halides, carbonyls and RuO₄), all four methods put the way from the gaseous precursor to the film too far uphill, by a mean 1.6 to 1.9 eV a molecule (47% to 57% of the mean size). Their spread doesn't show this error, and how it's shared among the steps is unknown.", "A random 162 steps were searched again on PET-MAD alone, about three times as hard and from another seed. In rev-vdW-DF2 its top was over 0.1 eV lower (about 14% of a typical barrier) in 24, and that much higher in 11. Only 10 of the lower ones were converged saddles that lead to the products, and those were at most 0.5 eV lower.", "As a test of the program alone, VASP made r²SCAN+rVV10 single points on the same structures for 1099 steps of smaller fragments without spin. Its barriers differed from our DFT code's by a mean 0.004 eV (0.6% of their mean size), and by at most 0.03."], "outcome": "Its barrier is unknown, which doesn't show that the step is slow. The search with the potential found no path from these reactants to these products.", "reaction_energy_eV": {"rev-vdW-DF2": 1.93, "r²SCAN+rVV10": 2.14, "optB88-vdW": 1.98, "RPBE": 1.96, "range": "0.21 eV, 10% of their mean size (0.21 eV without RPBE)", "signs": "agree"}, "run_times": ["a search for a fragment's poses with the learned potential PET-MAD (66 atoms): 89 s on 16 vCPUs (AMD EPYC).", "a search for a step's saddles with the learned potential PET-MAD (67 atoms): 556 s on 16 vCPUs (AMD EPYC)."]}